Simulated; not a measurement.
{"formula": "Sc4FeGa12", "space_group": "Im-3m", "property": "magnetic ground state among collinear orders", "method": {"name": "r²SCAN", "program": "dft", "known_error": "On metals of V to Ni other than oxides and halides in our tests, it told rightly whether a magnet has a net moment or is an antiferromagnet in 82 of 96, made strong magnets' net moments 14% too large on average, and gave moments to 13 of 22 that have no magnetic order. Its competing phases and elements may have used any of our builds. Put on one zero, their energies agreed within 0.13 meV per atom in nine of ten, but about one magnetic run in fifty ended in another state."}, "notes": ["The moments are spins alone, and a site's is that within a sphere whose radius is about 0.4 of its atom's shortest bond.", "Moments that are too large can reverse the polarisation's sign, as they do in iron.", "r²SCAN puts the magnetic metals Cr, Fe and Co too low in energy beside many of their compounds, so one that has been made can seem unstable, most of all where that element is among its competing phases.", "In our tests r²SCAN made most magnetic metals' net moments too large, a few by over half. A weak moment can be several times too large, and even a large one may not be real."], "caution": "Some of these results are doubtful; see the notes after them.", "structure": {"cell": {"a": 8.275}, "sites": [["Sc", "8c", 0.25, 0.25, 0.25], ["Fe", "2a", 0, 0, 0], ["Ga", "12d", 0.25, 0, 0.5], ["Ga", "12e", 0.2866, 0, 0]], "relaxed_in": "r²SCAN", "starting_structure": "a calculated one from the Alexandria database"}, "values": {"magnetic_order": "ferromagnetic", "kind_of_order_is_decided_in_this_method": true, "net_moment_μB_per_formula_unit": 1.67, "magnetisation_T": 0.068, "site_moments_μB": {"Fe": 2.02}, "spin_polarisation_at_fermi_level_percent": -38, "list_of_orders": [{"order": "parallel spins", "energy_meV_per_magnetic_atom": 0}, {"order": "spins opposed in half of the Fe–Fe pairs at 7.17 Å", "energy_meV_per_magnetic_atom": 19.0}, {"order": "spins opposed in 1/4 of the Fe–Fe pairs at 7.17 Å", "energy_meV_per_magnetic_atom": 32}, {"order": "spins opposed in all of the Fe–Fe pairs at 7.17 Å", "energy_meV_per_magnetic_atom": 57}]}, "ground_state": {"method": "r²SCAN", "program": "dft", "energy_above_hull_meV_per_atom": 15}, "notes_on_the_results": {"notes": ["By their coarse meshes of k-points, the list's energies can be several meV off.", "The polarisation is averaged over about 0.1 eV, and is negative since it favours the minority spin.", "This is the lowest state found from eight collinear starts. The list's distances and energies, per Fe, are from rougher runs with fewer k-points, on the structure relaxed from parallel spins. With the full k-points, and relaxed only where that promised a gain, the best other state lies 29 meV per Fe higher. The list leaves out the state without moments, which lies at +337."]}}